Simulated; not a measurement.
{"formula": "Li4GaRh3O8", "space_group": "R-3m", "property": "Bader charges", "method": {"name": "r²SCAN, with Bader's analysis of the density", "program": "our DFT code", "known_error": "In our tests on over 100 crystals, our DFT code's and VASP's mean charges of an element differed by 0.01 e in the median, and by about 0.3 e at most, in perchlorates, where our DFT code's match a calculation with all the electrons."}, "notes": ["Sites are numbered by element in the order of the structure's list, and are given only where an element's atoms differ by 0.05 e or more.", "A Bader charge is not an oxidation state: in a salt it's usually smaller, and in an alloy it also counts how the atoms share the space.", "Our own script averages the atoms' charges, and gives any maximum of the density on a bond between two like atoms of a non-metal or metalloid to those atoms.", "The remaining notes are on the crystal's structure and ground state.", "In our tests on compounds of Rh, Ir, Pd, Pt or Au with oxygen or a halogen, the gap in r²SCAN was typically 30 to 50% narrower than HSE06's, which may itself be too wide."], "structure": {"cell": {"a": 6.01, "c": 14.204}, "sites": [["Li", "3a", 0, 0, 0], ["Li", "9e", 0.5, 0, 0], ["Ga", "3b", 0, 0, 0.5], ["Rh", "9d", 0.5, 0, 0.5], ["O", "6c", 0, 0, 0.2433], ["O", "18h", 0.1621, 0.8379, 0.5761]], "relaxed_in": "r²SCAN", "starting_structure": "a calculated one from the Alexandria database"}, "values": {"mean_charges_e": {"Li": 0.91, "Ga": 1.93, "Rh": 1.29, "O": -1.18}, "charges_of_unlike_sites_e": {"O1": -1.1, "O2": -1.21}, "mean_basin_volumes_Å3": {"Li": 3.0, "Ga": 7.0, "Rh": 11.7, "O": 11.8}}, "ground_state": {"method": "r²SCAN", "program": "our DFT code", "energy_above_hull_meV_per_atom": 2, "magnetic_order": "none"}, "run_times": {"this_property": ["Our DFT code, r²SCAN single point with Bader charges (16 atoms, 7×7×7 k-mesh): 19 s on 4 vCPUs (Intel Xeon)."]}}